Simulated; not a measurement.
{"formula": "CdGaCrO4", "space_group": "Imma", "property": "effective masses", "method": {"name": "r²SCAN+U without spin–orbit coupling or phonons, as the bare bands' conductivity masses, averaged over each edge's carriers at 300 K", "program": "The DFT code and BoltzTraP2 26.3.1"}, "notes": ["A carrier's mass is the harmonic mean over directions.", "The distance to the next band is the least at one k-point, among the states within 0.1 eV of the edge.", "The moments are held in their order, which a real crystal may have lost at 300 K. Another order, even of nearly the same energy, can halve or double a heavy mass.", "Values are capped at 50 mₑ. A heavier mass is only rough, and the interpolation's noise can make it far too light.", "These masses can depend strongly on the U, and with the same U two codes differed by a quarter in one of our tests. Real carriers in such a crystal may hop as small polarons, which are left out.", "The remaining notes are on the crystal's structure and ground state.", "In our tests on oxides, the gap in r²SCAN with a U missed measured ones by 0.5 eV on average, and was about as often too wide as too narrow.", "r²SCAN+U can choose the wrong magnetic order, or give one to a crystal that really has none."], "caution": "Some of these results are doubtful; see the notes after them.", "structure": {"cell": {"a": 6.067, "b": 6.119, "c": 8.627}, "sites": [["Cd", "4e", 0, 0.25, 0.6262], ["Ga", "4c", 0.25, 0.25, 0.25], ["Cr", "4a", 0, 0, 0], ["O", "8h", 0, 0.037, 0.2323], ["O", "8i", 0.2138, 0.25, 0.0193]], "relaxed_in": "r²SCAN+U (U = 1 eV on Cr)", "starting_structure": "a calculated one from the Alexandria database"}, "values": {"electron_mass_mₑ": 0.33, "electron_masses_by_direction_mₑ": {"along c": 0.32, "along b": 0.32, "along a": 0.34}, "electron_density_of_states_mass_mₑ": 0.32, "effective_density_of_conduction_states_at_300_K_per_cm3": 4.5e+18, "distance_to_the_next_conduction_band_of_its_spin_eV": 0.88, "hole_mass_mₑ": 3.4, "hole_masses_by_direction_mₑ": {"along b": 2.2, "along a": 2.5, "along c": "over 50"}, "hole_density_of_states_mass_mₑ": 7.1, "effective_density_of_valence_states_at_300_K_per_cm3": 4.7e+20, "distance_to_the_next_valence_band_of_its_spin_eV": 0.0}, "ground_state": {"method": "r²SCAN+U", "program": "dft", "energy_above_hull_meV_per_atom": 0, "magnetic_order": "antiferromagnetic"}, "notes_on_the_results": {"notes": ["Holes: 2.18 mₑ along b, 2.46 along a and 170 along c, with a harmonic mean of 3.45. Their density-of-states mass, with all bands and valleys, is 7.08 mₑ. At the edge's own wavevector, the next band of its spin lies 0.18 eV lower. Among the states within 0.1 eV of the edge, that vertical distance falls to zero.", "The magnetic cell is twice as large as the crystal's primitive cell. That folds the bands, so the next band can be the same one, brought from another wavevector."], "on_the_method": {"known_error": "We have no test on magnets or on bands as narrow as its holes', whose masses depend strongly on the functional and the U, and whose real carriers often hop as small polarons."}}, "run_times": {"this_property": ["r²SCAN+U single point with band energies, 7 runs (28 atoms, 108 k-points, spin-polarised): from 16 s (bands at 1 k-point) to 1.8 min (bands at 320 k-points) on 16 vCPUs (AMD EPYC), summing to 8.0 min.", "BoltzTraP2, band interpolation and Boltzmann transport (28 atoms, 14 bands, 704 irreducible k-points): 19 s on 4 vCPUs (AMD EPYC).", "Together these used 2.1 vCPU-hours."]}}